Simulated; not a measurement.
{"title": "HF turning OH into H₂O, on bare anatase TiO₂(001) (after 1 HF)", "sort": "an anion's removal by an acid", "process": "chemical etching, by neutral molecules or atoms in a vacuum, with no ions, light or solvent", "equation": "*Ti + *OH + HF(g) → *Ti–F + H₂O(g)", "notation": "A star marks an atom that is bound to the rest of the solid, a dot a dangling bond, and (g) one molecule or atom in the gas. A cation is written with every halogen that touches it, shared ones included, and without its other anions, so that isn't its valence.", "surface": "bare anatase TiO₂(001). The surface had already been through *Ti + *O + HF(g) → *Ti–F + *O–H. Each earlier step gave the lowest such product that a search found, whatever its barrier.", "molecules": ["HF, hydrogen fluoride"], "series": [{"series": "A molecule parts over two of the surface's atoms (the etchant: HF; the proton's relay: none; the earlier steps: 1 × HF on one anion; the atoms to which its halves are drawn: a cation and OH)", "what_changes": "the surface and its site", "here": "bare anatase TiO₂(001); Ti and OH"}, {"series": "A molecule parts over two of the surface's atoms (the etchant: HX; the proton's relay: none; the surface: bare anatase TiO₂(001); the earlier steps: 1 × HX on one O; the atoms to which its halves are drawn: Ti and OH)", "what_changes": "the halogen X", "here": "F"}], "method": {"slab": "The slab was cut from the bulk crystal, with 4 trilayers, of which the lowest 2 are held. Its back is bare and relaxed. For this record DFT relaxed all but the 54 held atoms of the slab's 110 (Ti₃₆HO₇₂F), in a periodic cell of 11.33 by 11.33 Å at 90° (1.28 nm²) that is 25 Å high.", "dft": "Plane-wave PAW DFT, with a cutoff of 570 eV (around which the plane waves fade out), a 2×2 mesh of k-points shifted from Γ by 0.5 and 0.5 of a step, Gaussian smearing of 0.01 eV and a dipole correction. Each gas is one molecule in a box, at the same cutoff. Structures were converged on r²SCAN+rVV10's own forces, to 0.03 eV/Å unless a doubt says otherwise, by our optimiser, in which a learned potential only chooses the next point. Each energy is then a single point with a search for lower electronic states, magnetic ones included. The values in HSE06-D3(BJ), rev-vdW-DF2, RPBE and ωB97M-V are such single points on r²SCAN+rVV10's structures, and not those methods' own minima or saddles. RPBE has no dispersion term, so can put a state that dispersion binds, as it does a large adsorbed molecule, far too high.", "search": "Paths were searched with the potential PET-MAD (PET-MAD-S 1.6, learned from r²SCAN without spin), with D3(BJ) added. From 2 choices of reacting atoms it relaxed 80 poses with the bonds half made, tried to climb from 12 of them to saddles, and drove the bonds from 10 other starts, and found 4 paths, repeats included. The choices were of these sorts: over two bonded atoms; over two atoms that aren't bonded. One of the lowest paths was then tried in DFT. A lower path, or another reaction altogether, may exist. Any barrier between the gas and the path's start wasn't searched for in DFT. Beside those counts, a second search from 29 new starts, with another learned potential, offered DFT no further path. The lowest product was also sought by a second search, from new starts.", "zero_point_terms": "They are harmonic, from the vibrations of 9 atoms at and around the reacting bonds, with all the others held.", "warnings": "The optimiser's points go through the program's interface for dynamics, which can warn of a trajectory's energy whenever the search jumps to an unrelated structure. A real change of electronic state at a given structure shows against its single point, and is then listed as a doubt."}, "known_errors": ["This sort of step hasn't been checked against measurements. Where 17 saddles from the same search were set against experiments, mostly for small molecules on silicon and metals, r²SCAN+rVV10's energy from the gas was off by 0.38 eV on average (70% of their mean size), and too low in 16.", "In a random 44 steps with a whole barrier, a harder search from another seed moved that by a mean 0.04 eV (3%), and lowered no highest saddle by over 0.05 eV, but in two it found only a barrier 0.3 or 0.5 eV (5 or 48%) higher. Of eight with a partial or stray path, it lowered one by 1.05 eV (75% of those barriers' mean). Of 11 with no barrier, it gave a saddle in one. ", "Energies are electronic ones, extrapolated to no smearing, with no zero-point, thermal or entropy terms and no spin–orbit coupling. They hold for this slab and coverage, and the slab's size wasn't varied for this case.", "A surface that earlier steps prepared may not be in its lowest form. "], "doubts": ["This slab is the plain cut, which leaves out any reconstruction of the real clean face. An adsorbate can open its strained Ti–O–Ti bridges.", "Some of these results are doubtful; see the notes after them."], "reacting_bonds": {"mechanism_searched": "The molecule's F goes to Ti. Its H goes to OH, which leaves as H₂O.", "site_and_mechanism": "over two bonded atoms", "bonds_to_form": ["Ti91–F111", "O100–H112"], "bonds_to_break": ["F111–H112"], "bonds_free_to_break_or_stay": ["O100–Ti91"]}, "outcome": "No saddle was found. At the path's start the gas has already split, but with F111 on Ti97. The atoms were dragged into the named bonding, with that on Ti91, and fell out of it when they were let go. So as far as it was followed, the step needs only the rise to the products apart. The rest of the way to the gas wasn't calculated.", "values": [{"quantity": "rise with no saddle", "definition": "The energy of the products apart less that of the path's start. r²SCAN+rVV10 found no saddle on the way. The other methods didn't test for one. In r²SCAN+rVV10 its surface after the step lies 0.61 eV above the lowest product found, so a better way to the gas may need up to that much less.", "eV": {"r²SCAN+rVV10": 1.78, "HSE06-D3(BJ)": 1.75, "rev-vdW-DF2": 1.6, "RPBE": 1.14, "ωB97M-V": 1.75}, "agreement": "The slab's 4 methods with dispersion span 0.18 eV, or 10% of r²SCAN+rVV10's value.", "zero_point_term_to_add_eV": {"r²SCAN+rVV10": -0.12}}, {"quantity": "reaction energy", "definition": "The energy of the products apart less that of the reactants apart. It's negative where the step releases energy. The surface after was relaxed from this path's end, and may not be in its lowest form.", "eV": {"r²SCAN+rVV10": 0.36, "HSE06-D3(BJ)": 0.28, "rev-vdW-DF2": 0.34, "RPBE": 0.02, "ωB97M-V": 0.31}, "agreement": "The slab's 4 methods with dispersion agree on the sign, and span 0.08 eV, or 22% of r²SCAN+rVV10's value.", "zero_point_term_to_add_eV": {"r²SCAN+rVV10": 0.01}}, {"quantity": "reaction energy to the lowest product found", "definition": "The same equation's energy, to the lowest product of a separate search over sites and conformers, which a learned potential proposed and DFT relaxed. No path to that product was calculated. This case's series take this value. Its route or site: over two bonded atoms. In it Ti91 is bonded to F111, O101, O82, O88 and O73; F111 is bonded to Ti91.", "eV": {"r²SCAN+rVV10": -0.26, "HSE06-D3(BJ)": -0.19, "rev-vdW-DF2": -0.23, "RPBE": -0.36, "ωB97M-V": -0.23}, "agreement": "The slab's 4 methods with dispersion agree on the sign, and span 0.07 eV, or 27% of r²SCAN+rVV10's value. RPBE, without dispersion, has the same sign as r²SCAN+rVV10."}], "states": {"about": "All of these are r²SCAN+rVV10's, unless a key names another method. An atom's number is its place in the cell, and a bonded neighbour is any atom within about 1.3 times the sum of the covalent radii, which at a saddle can be a mere contact. Energies count from the surface before the step, with any arriving gas far away. Stiff vibrations are the harmonic ones above 1300 cm⁻¹, of the atoms around the reacting bonds alone. A slab's gap and edges are those of the whole thin slab at its k-points, surface states and underside included, so they aren't the material's own. Those points omit Γ, so they can overstate even the slab's gap, and serve only to compare states. Where a molecule has no bound empty level, its LUMO is a state of its box. The dipole is the whole cell's, and is positive where its positive end is on top.", "in_order": [{"state": "the surface before the step", "is": "a minimum", "lengths_Å": {"O100–Ti91": 1.76}, "stiff_vibrations_per_cm": [3505], "bonded_neighbours_Å": {"Ti91": "O100 1.76, O101 1.81, O82 1.96, O88 1.96, O73 2.06", "O100": "H110 0.98, Ti91 1.76"}, "bader_charges_e": {"Ti91": 2.31, "O100": -1.14}, "gap_eV": {"r²SCAN+rVV10": 2.63, "HSE06-D3(BJ)": 3.78}, "band_edges_from_the_vacuum_eV": {"r²SCAN+rVV10": {"highest_filled": -7.3, "lowest_empty": -4.67}, "HSE06-D3(BJ)": {"highest_filled": -8.02, "lowest_empty": -4.24}}, "dipole_e_Å": -0.32}, {"state": "the arriving gas", "is": "a molecule of HF", "lengths_Å": {"F111–H112": 0.92}, "stiff_vibrations_per_cm": [4095], "bonded_neighbours_Å": {"F111": "H112 0.92", "H112": "F111 0.92"}, "bader_charges_e": {"F111": -0.72, "H112": 0.72}, "homo_lumo_gap_eV": {"r²SCAN+rVV10": 9.73, "HSE06-D3(BJ)": 10.74}}, {"state": "the path's start", "is": "a minimum", "energy_eV": -1.43, "lengths_Å": {"Ti91–F111": 3.93, "O100–H112": 0.97, "F111–H112": 2.64, "O100–Ti91": 2.06}, "stiff_vibrations_per_cm": [1644, 3086, 3733], "bonded_neighbours_Å": {"Ti91": "O101 1.75, O82 1.89, O73 1.93, O88 1.94, O100 2.06", "O100": "H112 0.97, H110 1.00, Ti91 2.06", "F111": "Ti97 1.77", "H112": "O100 0.97"}, "bader_charges_e": {"Ti91": 2.31, "O100": -1.23, "F111": -0.63, "H112": 0.64, "sum over the atoms from the gas": 0.01}, "gap_eV": {"r²SCAN+rVV10": 2.55, "HSE06-D3(BJ)": 3.69}, "dipole_e_Å": -0.44, "other_bonds_since_the_reactants": "Ti97–F111 formed, and Ti97–O107 parted"}, {"state": "the path's end", "is": "no minimum, but the point to which the atoms were dragged", "energy_eV": -0.31, "lengths_Å": {"Ti91–F111": 2.51, "O100–H112": 0.96, "F111–H112": 2.16, "O100–Ti91": 2.07}, "other_bonds_since_the_reactants": "Ti97–F111 formed, and Ti97–O107 parted"}, {"state": "the surface after the step", "is": "a minimum", "lengths_Å": {"Ti91–F111": 4.09}, "bonded_neighbours_Å": {"Ti91": "O101 1.75, O73 1.85, O82 1.88, O88 1.89", "F111": "Ti97 1.75"}, "bader_charges_e": {"Ti91": 2.27, "F111": -0.6}, "gap_eV": {"r²SCAN+rVV10": 2.44, "HSE06-D3(BJ)": 3.59}, "band_edges_from_the_vacuum_eV": {"r²SCAN+rVV10": {"highest_filled": -7.62, "lowest_empty": -5.18}, "HSE06-D3(BJ)": {"highest_filled": -8.36, "lowest_empty": -4.78}}, "dipole_e_Å": -0.66, "other_bonds_since_the_reactants": "Ti97–F111 formed, and Ti97–O107 parted"}, {"state": "the leaving gas", "is": "a molecule of H₂O", "lengths_Å": {"O100–H112": 0.96}, "stiff_vibrations_per_cm": [1642, 3811, 3914], "bonded_neighbours_Å": {"O100": "H112 0.96, H110 0.96", "H112": "O100 0.96"}, "bader_charges_e": {"O100": -1.14, "H112": 0.57}, "homo_lumo_gap_eV": {"r²SCAN+rVV10": 7.22, "HSE06-D3(BJ)": 7.97}}]}, "structures": {"about": "Positions in Å of the reacting groups and the atoms that hold them, with the vacuum along +z. The minima and saddles are r²SCAN+rVV10's. The slab is periodic in its plane, so two bonded atoms may be printed a cell apart.", "the path's start": "O73 11.31 2.02 11.68; O82 13.13 1.89 13.31; O88 9.46 1.83 13.27; Ti91 11.31 2.32 13.58; Ti97 7.56 1.51 13.77; O100 11.14 1.39 15.41; O101 11.26 3.98 14.12; H110 11.21 0.39 15.39; F111 7.79 2.29 15.35; H112 10.29 1.61 15.83", "the surface after the step": "O73 11.31 2.13 11.63; O82 13.11 1.81 13.30; O88 9.51 1.70 13.31; Ti91 11.31 2.29 13.48; Ti97 7.57 1.47 13.78; O101 11.27 3.94 14.07; F111 7.64 2.36 15.28"}, "notes_on_the_results": {"doubts": ["The path's start is a minimum at -1.43 eV in r²SCAN+rVV10, in which F111–H112 parted already. No saddle was located for that, and the path covers only the way on from there.", "One of the potential's lowest adsorbed complexes reacted as DFT relaxed it, by this step or another, so there may be a way with no barrier."]}, "run_times": ["search for the lowest product with the learned potential PET-MAD and D3(BJ), 2 runs (110 to 112 atoms): 222 to 398 s each on 16 vCPUs (AMD EPYC, Intel Xeon).", "r²SCAN+rVV10 relaxation, with the learned potential PET-MAD choosing the steps, 9 runs (108 to 112 atoms): 87 to 961 s each on 16 vCPUs (AMD EPYC, AMD EPYC 9755, Intel Xeon).", "r²SCAN+rVV10 single point, with a search for lower electronic states, 11 runs (108 to 112 atoms): 208 to 733 s each on 16 vCPUs (AMD EPYC, Intel Xeon, Intel Xeon 6975P-C).", "r²SCAN+rVV10 relaxation of a molecule in the DFT code, with the learned potential PET-MAD choosing the steps, 2 runs (2 to 3 atoms): 11 to 17 s each on 8 vCPUs (AMD EPYC).", "r²SCAN+rVV10 single point of a molecule in the DFT code, with a search for lower electronic states, 2 runs (2 to 3 atoms): 17 to 26 s each on 8 vCPUs (AMD EPYC, Intel Xeon).", "relaxations with the learned potential PET-MAD and D3(BJ), 2 runs (109 to 110 atoms): 146 to 299 s each on 8 vCPUs (AMD EPYC, Intel Xeon).", "search for the step's paths with the learned potential PET-MAD and D3(BJ) (112 atoms): 4,225 s on 16 vCPUs (AMD EPYC).", "starts for a second search with the learned potential PET-MAD and D3(BJ) (112 atoms): 357 s on 8 vCPUs (Intel Xeon).", "searches for saddles and their ends with a learned potential, and not DFT (112 atoms): 95 s on one shared H100.", "r²SCAN+rVV10 search for saddles and their ends in the DFT code, with the learned potential PET-MAD choosing the steps (112 atoms): 1,290 s on 16 vCPUs (AMD EPYC).", "first guesses at the step's saddles with the learned potential PET-MAD and D3(BJ) (112 atoms): 364 s on 16 vCPUs (AMD EPYC).", "relaxations with a learned potential, and not DFT (109 atoms): 31 s on one shared H100.", "checks of the proposed structures with the learned potential PET-MAD and D3(BJ) (112 atoms): 60 s on 8 vCPUs (AMD EPYC).", "rev-vdW-DF2 single point, with a search for lower electronic states, 2 runs (109 to 110 atoms): 147 to 178 s each on 16 vCPUs (AMD EPYC, Intel Xeon).", "RPBE single point, with a search for lower electronic states, 2 runs (109 to 110 atoms): 106 to 171 s each on 16 vCPUs (AMD EPYC, Intel Xeon).", "HSE06-D3(BJ) single point, with a search for lower electronic states, 2 runs (109 to 110 atoms): 34 to 35 s each on one H100.", "ωB97M-V single point, with a search for lower electronic states, 2 runs (109 to 110 atoms): 100 to 114 s each on one H100.", "rev-vdW-DF2 single point of a molecule in the DFT code, with a search for lower electronic states, 2 runs (2 to 3 atoms): 9 to 17 s each on 8 vCPUs (AMD EPYC).", "RPBE single point of a molecule in the DFT code, with a search for lower electronic states, 2 runs (2 to 3 atoms): 6 to 7 s each on 8 vCPUs (AMD EPYC).", "HSE06-D3(BJ) single point of a molecule in the DFT code, with a search for lower electronic states, 2 runs (2 to 3 atoms): 12 to 15 s each on 8 vCPUs (AMD EPYC).", "ωB97M-V single point of a molecule in the DFT code, with a search for lower electronic states, 2 runs (2 to 3 atoms): 30 to 49 s each on 8 vCPUs (AMD EPYC).", "rev-vdW-DF2 single points on 2 structures in the DFT code, with a search for lower electronic states (112 atoms): 352 s on 16 vCPUs (Intel Xeon).", "RPBE single points on 2 structures in the DFT code, with a search for lower electronic states (112 atoms): 807 s on 16 vCPUs (Intel Xeon).", "HSE06-D3(BJ) single points on 2 structures in the DFT code, with a search for lower electronic states (112 atoms): 85 s on one H100.", "ωB97M-V single points on 2 structures in the DFT code, with a search for lower electronic states (112 atoms): 215 s on one H100.", "r²SCAN+rVV10 force constants by finite differences in the DFT code, 3 runs (109 to 112 atoms): 1,136 to 1,280 s each on 16 vCPUs (AMD EPYC, Intel Xeon 6975P-C).", "r²SCAN+rVV10 force constants by finite differences in the DFT code, 2 runs (2 to 3 atoms): 25 to 72 s each on 8 vCPUs (AMD EPYC)."]}